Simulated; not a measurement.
{"formula": "BiTe2", "space_group": "C2/m", "property": "Bader charges", "method": {"name": "r²SCAN+rVV10, with Bader's analysis of the density", "program": "our DFT code", "known_error": "In our tests on over 100 crystals, our DFT code's and VASP's mean charges of an element differed by 0.01 e in the median, and by about 0.3 e at most, in perchlorates, where our DFT code's match a calculation with all the electrons."}, "notes": ["Sites are numbered by element in the order of the structure's list, and are given only where an element's atoms differ by 0.05 e or more.", "A Bader charge is not an oxidation state: in a salt it's usually smaller, and in an alloy it also counts how the atoms share the space.", "Our own script averages the atoms' charges, and gives any maximum of the density on a bond between two like atoms of a non-metal or metalloid to those atoms.", "The values leave out spin–orbit coupling.", "The remaining notes are on the crystal's structure and ground state.", "Without spin–orbit coupling, the gap in r²SCAN+rVV10 of a compound of Pb, Bi or Po can be far wider than the real one, as it is in PbTe and Bi₂Te₃.", "With spin–orbit coupling a gap in r²SCAN+rVV10 is usually too narrow, so it needn't be nearer the real one than the gap without."], "caution": "The crystal's structure or ground state is in some doubt; see the notes after the results.", "values": {"mean_charges_e": {"Bi": 0.76, "Te": -0.38}, "charges_of_unlike_sites_e": {"Te1": -0.47, "Te2": -0.49, "Te3": -0.26, "Te4": -0.3}, "mean_basin_volumes_Å3": {"Bi": 28.8, "Te": 38.3}}, "structure": {"cell": {"a": 18.362, "b": 4.422, "c": 13.193, "beta": 128.14}, "sites": [["Bi", "4i", 0.1164, 0, 0.4045], ["Bi", "4i", 0.1969, 0, 0.0854], ["Te", "4i", 0.1542, 0, 0.8325], ["Te", "4i", 0.2954, 0, 0.6616], ["Te", "4i", 0.4082, 0, 0.4494], ["Te", "4i", 0.4624, 0, 0.0645]], "relaxed_in": "r²SCAN+rVV10", "starting_structure": "a guess, made by putting other elements into another crystal's structure, and relaxing or resizing it with learned potentials"}, "ground_state": {"method": "r²SCAN+rVV10", "program": "our DFT code", "energy_above_hull_meV_per_atom": 47, "magnetic_order": "none"}, "notes_on_the_results": {"notes": ["The remaining notes are on the crystal's structure and ground state.", "Learned potentials relaxed some other structures of this formula and put them higher, and DFT didn't calculate them, so one may still be lower."]}, "run_times": {"this_property": ["Our DFT code, r²SCAN+rVV10 single point with Bader charges (12 atoms, 96 k-points): 16 s on 16 vCPUs (AMD EPYC)."]}}